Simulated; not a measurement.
{"formula": "Cs3MoF7", "space_group": "P4/mbm", "property": "a calculation that gave no result", "of": {"calculation": "magnetocrystalline anisotropy", "settings": {"functional": "r2SCAN", "self-consistent": false}}, "method": {"name": "magnetocrystalline anisotropy, for the crystal as relaxed in r²SCAN+U (U = 2.7 eV on Mo)", "program": "dft"}, "notes": ["The remaining notes are on the crystal's structure and ground state.", "The gap in r²SCAN+U may be too narrow, but a U on Mo or W can also open a gap in a crystal that is really a metal.", "r²SCAN+U can choose the wrong magnetic order, or give one to a crystal that really has none."], "caution": "The crystal's structure or ground state is in some doubt; see the notes after the results.", "structure": {"cell": {"a": 8.554, "c": 6.306}, "sites": [["Cs", "2a", 0, 0, 0], ["Cs", "4h", 0.1921, 0.6921, 0.5], ["Mo", "2d", 0, 0.5, 0], ["F", "2b", 0, 0, 0.5], ["F", "4g", 0.1661, 0.6661, 0], ["F", "8k", 0.3885, 0.8885, 0.2219]], "relaxed_in": "r²SCAN+U (U = 2.7 eV on Mo)", "starting_structure": "a calculated one from the Alexandria database"}, "ground_state": {"method": "r²SCAN+U", "program": "dft", "energy_above_hull_meV_per_atom": 1, "magnetic_order": "ferromagnetic", "kind_of_order_is_decided_in_this_method": false}, "notes_on_the_results": {"notes": ["The anisotropy is not settled, since the spins' response to spin–orbit coupling could not be solved in second variation. Self-consistent runs, which don't need that response, weren't made.", "The remaining notes are on the crystal's structure and ground state.", "The magnetic order is undecided, since the lowest states are too close to rank with confidence."]}, "run_times": {"this_calculation": ["r²SCAN single point with force-theorem magnetic anisotropy, stopped by an error (22 atoms, 36 k-points, spin-polarised): 75 s on 16 vCPUs (Intel Xeon).", "r²SCAN single point (22 atoms, 36 k-points, spin-polarised): 88 s on 4 vCPUs (Intel Xeon).", "r²SCAN single point (22 atoms, 54 k-points, spin-polarised): 27 s on 16 vCPUs (Intel Xeon).", "pymatgen, Ewald sums of magnetic dipoles: 1 s on 4 vCPUs (AMD EPYC).", "Together these used 33 vCPU-minutes."]}}